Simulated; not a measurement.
{"formula": "Ba20RhRu11O48", "space_group": "Pm", "property": "Mössbauer parameters", "of": {"nucleus": "99Ru"}, "method": {"name": "r²SCAN", "program": "dft", "known_error": "In our tests its isomer shifts missed 11 measured ones by 0.06 mm/s on average, of a range of 1.9."}, "notes": ["The parameters are for atoms at rest. Velocities are for the γ ray of 89.4 keV. The coupling is eQVzz, for the excited level's tabulated quadrupole moment Q of +231 mb (Stone, IAEA, INDC(NDS)-0833, 2021). A site's number counts its element's sites in the structure's order.", "The hyperfine field rests on the calculated magnetic order, leaves out its orbital and dipolar parts, which can be as large, and isn't given as a value. In our tests on two oxides, with parallel spins, it was 0.9 and 2.9 times the measured one.", "The isomer shift is against Ru metal, from the density at the nucleus by a straight line that is fitted to the measured shifts of 11 sites. Four of those are complex ions, which we calculated in salts of our own choice. We haven't compared this nucleus's calculated couplings with measured ones.", "The gradients are those of the magnetic state, whose order, uneven filling of the orbitals or slight distortion can give a site a gradient or an asymmetry that the structure's symmetry forbids.", "The gradient at Ru depends on how its open d shell is filled, which spin–orbit coupling, left out here, can change. In our tests on four salts of Fe with nearly degenerate d orbitals, the splittings were mostly 1.6 to 3 times too large.", "Where the asymmetry is near 1, the signs and Vzz's axis say little.", "The remaining notes are on the crystal's structure and ground state.", "Without a U, r²SCAN can turn an insulating oxide or halide with moments into a metal.", "r²SCAN can give a metal moments that are too large, or that the real one lacks, and can choose the wrong order."], "caution": "Some of these results are doubtful; see the notes after them.", "structure": {"cell": {"a": 10.908, "b": 5.891, "c": 19.787, "beta": 90.06}, "sites": [["Ba", "1a", 0, 0, 0], ["Ba", "1a", 0.0212, 0, 0.3755], ["Ba", "1a", 0.1596, 0, 0.5677], ["Ba", "1a", 0.1835, 0, 0.176], ["Ba", "1a", 0.3158, 0, 0.774], ["Ba", "1a", 0.5077, 0, 0.9922], ["Ba", "1a", 0.5182, 0, 0.6139], ["Ba", "1a", 0.6488, 0, 0.4177], ["Ba", "1a", 0.6768, 0, 0.8184], ["Ba", "1a", 0.8102, 0, 0.2137], ["Ba", "1b", 0.0911, 0.5, 0.7141], ["Ba", "1b", 0.2375, 0.5, 0.322], ["Ba", "1b", 0.2497, 0.5, 0.9194], ["Ba", "1b", 0.3884, 0.5, 0.1143], ["Ba", "1b", 0.4007, 0.5, 0.4888], ["Ba", "1b", 0.5829, 0.5, 0.274], ["Ba", "1b", 0.7287, 0.5, 0.6706], ["Ba", "1b", 0.7442, 0.5, 0.0692], ["Ba", "1b", 0.9038, 0.5, 0.4993], ["Ba", "1b", 0.8876, 0.5, 0.8742], ["Rh", "1a", 0.419, 0, 0.2991], ["Ru", "1a", 0.3219, 0, 0.4199], ["Ru", "1a", 0.5059, 0, 0.1744], ["Ru", "1a", 0.8238, 0, 0.5705], ["Ru", "1a", 0.9187, 0, 0.6869], ["Ru", "1a", 1.0091, 0, 0.8139], ["Ru", "1b", 0.0806, 0.5, 0.0696], ["Ru", "1b", 0.3971, 0.5, 0.6758], ["Ru", "1b", 0.4883, 0.5, 0.8021], ["Ru", "1b", 0.583, 0.5, 0.9176], ["Ru", "1b", 0.8958, 0.5, 0.3142], ["Ru", "1b", 0.9862, 0.5, 0.1881], ["O", "1a", 0.0934, 0, 0.7211], ["O", "1a", 0.2408, 0, 0.3263], ["O", "1a", 0.3912, 0, 0.1029], ["O", "1a", 0.4206, 0, 0.4993], ["O", "1a", 0.5955, 0, 0.2664], ["O", "1a", 0.7397, 0, 0.6636], ["O", "1a", 0.8946, 0, 0.8845], ["O", "1a", 0.9229, 0, 0.4925], ["O", "1b", 0.1615, 0.5, 0.1638], ["O", "1b", 0.3127, 0.5, 0.7694], ["O", "1b", 0.4858, 0.5, -0.0036], ["O", "1b", 0.5104, 0.5, 0.605], ["O", "1b", 0.6676, 0.5, 0.8247], ["O", "1b", 0.8133, 0.5, 0.2192], ["O", "1b", 0.9799, 0.5, 0.9925], ["O", "1b", 1.0107, 0.5, 0.3837], ["O", "2c", 0.1066, 0.2337, 0.8483], ["O", "2c", 0.1827, 0.2715, 0.0376], ["O", "2c", 0.2161, 0.2316, 0.4516], ["O", "2c", 0.2984, 0.2659, 0.643], ["O", "2c", 0.3949, 0.2314, 0.2247], ["O", "2c", 0.4399, 0.2356, 0.3753], ["O", "2c", 0.4618, 0.266, 0.8739], ["O", "2c", 0.5119, 0.2756, 0.7288], ["O", "2c", 0.6059, 0.2317, 0.1381], ["O", "2c", 0.6873, 0.2708, 0.9494], ["O", "2c", 0.7207, 0.2296, 0.5385], ["O", "2c", 0.7991, 0.2669, 0.3476], ["O", "2c", 0.8951, 0.224, 0.7604], ["O", "2c", 0.9448, 0.2344, 0.6153], ["O", "2c", 0.9609, 0.2678, 0.1165], ["O", "2c", 1.0089, 0.2744, 0.2597]], "relaxed_in": "r²SCAN", "starting_structure": "a guess, made by putting other elements into another crystal's structure, and relaxing or resizing it with learned potentials"}, "values": {"sites": {"Ru1": {"isomer_shift_mm_per_s": 0.02, "quadrupole_coupling_mm_per_s": -0.22, "Vzz_1e21_V_per_m2": -2.78, "asymmetry": 0.53, "Vzz_axis": "at 57° to its shortest bond (to O)", "contact_hyperfine_field_T": null}, "Ru2": {"isomer_shift_mm_per_s": 0.03, "quadrupole_coupling_mm_per_s": 0.15, "Vzz_1e21_V_per_m2": 1.97, "asymmetry": 1.0, "contact_hyperfine_field_T": null}, "Ru3": {"isomer_shift_mm_per_s": 0.09, "quadrupole_coupling_mm_per_s": -0.15, "Vzz_1e21_V_per_m2": -1.92, "asymmetry": 0.21, "Vzz_axis": "at 69° to its shortest bond (to O)", "contact_hyperfine_field_T": null}, "Ru4": {"isomer_shift_mm_per_s": -0.18, "quadrupole_coupling_mm_per_s": 1.25, "Vzz_1e21_V_per_m2": 16.1, "asymmetry": 0.16, "Vzz_axis": "at 42° to its shortest bond (to O)", "contact_hyperfine_field_T": null}, "Ru5": {"isomer_shift_mm_per_s": 0.06, "quadrupole_coupling_mm_per_s": -0.2, "Vzz_1e21_V_per_m2": -2.52, "asymmetry": 0.38, "Vzz_axis": "towards a neighbouring O", "contact_hyperfine_field_T": null}, "Ru6": {"isomer_shift_mm_per_s": 0.1, "quadrupole_coupling_mm_per_s": -0.14, "Vzz_1e21_V_per_m2": -1.77, "asymmetry": 0.29, "Vzz_axis": "at 68° to its shortest bond (to O)", "contact_hyperfine_field_T": null}, "Ru7": {"isomer_shift_mm_per_s": 0.06, "quadrupole_coupling_mm_per_s": -0.15, "Vzz_1e21_V_per_m2": -1.97, "asymmetry": 0.38, "Vzz_axis": "towards a neighbouring O", "contact_hyperfine_field_T": null}, "Ru8": {"isomer_shift_mm_per_s": -0.18, "quadrupole_coupling_mm_per_s": 1.3, "Vzz_1e21_V_per_m2": 16.7, "asymmetry": 0.15, "Vzz_axis": "at 42° to its shortest bond (to O)", "contact_hyperfine_field_T": null}, "Ru9": {"isomer_shift_mm_per_s": 0.09, "quadrupole_coupling_mm_per_s": -0.13, "Vzz_1e21_V_per_m2": -1.67, "asymmetry": 0.31, "Vzz_axis": "at 66° to its shortest bond (to O)", "contact_hyperfine_field_T": null}, "Ru10": {"isomer_shift_mm_per_s": 0.08, "quadrupole_coupling_mm_per_s": -0.17, "Vzz_1e21_V_per_m2": -2.2, "asymmetry": 0.8, "Vzz_axis": "along c", "contact_hyperfine_field_T": null}, "Ru11": {"isomer_shift_mm_per_s": -0.04, "quadrupole_coupling_mm_per_s": 0.39, "Vzz_1e21_V_per_m2": 5.01, "asymmetry": 0.06, "Vzz_axis": "at 43° to its shortest bond (to O)", "contact_hyperfine_field_T": null}}, "mean_isomer_shift_mm_per_s": 0.01}, "ground_state": {"method": "r²SCAN", "program": "dft", "energy_above_hull_meV_per_atom": 0, "magnetic_order": "ferrimagnetic", "kind_of_order_is_decided_in_this_method": false}, "notes_on_the_results": {"notes": ["At Ru1 the calculation gives a contact hyperfine field of −45.6 T, counted as positive along the crystal's net spin moment.", "At Ru2 the asymmetry is so near 1 that the quadrupole coupling and Vzz have no sign.", "At Ru2 the calculation gives a contact hyperfine field of +46.0 T, counted as positive along the crystal's net spin moment.", "At Ru3 the calculation gives a contact hyperfine field of +39.7 T, counted as positive along the crystal's net spin moment.", "At Ru4 the calculation gives a contact hyperfine field of −27.0 T, counted as positive along the crystal's net spin moment.", "At Ru5 the calculation gives a contact hyperfine field of +47.2 T, counted as positive along the crystal's net spin moment.", "At Ru6 the calculation gives a contact hyperfine field of −41.6 T, counted as positive along the crystal's net spin moment.", "At Ru7 the calculation gives a contact hyperfine field of −46.8 T, counted as positive along the crystal's net spin moment.", "At Ru8 the calculation gives a contact hyperfine field of +25.8 T, counted as positive along the crystal's net spin moment.", "At Ru9 the calculation gives a contact hyperfine field of −38.9 T, counted as positive along the crystal's net spin moment.", "At Ru10 the calculation gives a contact hyperfine field of −46.5 T, counted as positive along the crystal's net spin moment.", "At Ru11 the calculation gives a contact hyperfine field of +35.0 T, counted as positive along the crystal's net spin moment.", "By Löwdin's projections, Ru11's d orbitals hold 6.15 electrons, and dxy + dx²−y² − (dxz + dyz)/2 − dz² is +0.17, with z along the axis of Vzz; Ru4's d orbitals hold 6.27 electrons, and dxy + dx²−y² − (dxz + dyz)/2 − dz² is +0.49, with z along the axis of Vzz; Ru8's d orbitals hold 6.28 electrons, and dxy + dx²−y² − (dxz + dyz)/2 − dz² is +0.51, with z along the axis of Vzz. These counts move charge from anions to cations, so they compare only between sites with like neighbours, and to about 0.03 electron. A positive imbalance makes Vzz more positive, but uneven p orbitals, which aren't counted, often outweigh it.", "The remaining notes are on the crystal's structure and ground state.", "The magnetic order is undecided, since the lowest states are too close to rank with confidence.", "The ground state leaves out spin–orbit coupling, which is strong on Ru, and can change or remove the moments, and with them the order and any gap."]}, "run_times": {"this_property": ["r²SCAN single point with electric field gradients, 2 runs (80 atoms, spin-polarised): 14 min (48 k-points) and 71 min (84 k-points) on 16 vCPUs (Intel Xeon).", "r²SCAN single point (80 atoms, 80 k-points, spin-polarised): 20 min on 16 vCPUs (AMD EPYC).", "Together these used 28 vCPU-hours."]}}